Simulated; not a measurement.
{"formula": "CrPt2Zn", "space_group": "I4/mmm", "property": "magnetic moments under pressure", "method": {"name": "r²SCAN, from cells of slightly less and more volume with the shape and atoms relaxed, at 0 K", "program": "dft", "known_error": "In our tests of r²SCAN on three strongly magnetic metals, the net moment's fall with pressure was within 12% of the measured one in two of them, but three times too small in YFe₂, and in 29 crystals whose d ln m/d ln V was 1 or more, another meta-GGA found no magnetic order in half, and typically differed by a factor of two in the rest."}, "notes": ["The values leave out spin–orbit coupling.", "The remaining notes are on the crystal's structure and ground state.", "r²SCAN puts the magnetic metals Cr, Fe and Co too low in energy beside many of their compounds, so one that has been made can seem unstable, most of all where that element is among its competing phases.", "r²SCAN can give a metal moments that are too large, or that the real one lacks, and can choose the wrong order."], "values": {"log_moment_slope_with_log_volume": 0.71, "hydrostatic_bulk_modulus_GPa": 196}, "structure": {"cell": {"a": 3.949, "c": 7.352}, "sites": [["Cr", "2a", 0, 0, 0], ["Pt", "4d", 0, 0.5, 0.25], ["Zn", "2b", 0, 0, 0.5]], "relaxed_in": "r²SCAN", "starting_structure": "a calculated one from the Alexandria database"}, "ground_state": {"method": "r²SCAN", "program": "dft", "energy_above_hull_meV_per_atom": 32, "magnetic_order": "antiferromagnetic"}, "notes_on_the_results": {"notes": ["With 2% less and more volume (steps of 0.02 in ln V), and the shape and atoms relaxed, in the same magnetic order, the pressure changes by +4.12 and −3.72 GPa, which is a bulk modulus of 196 GPa. Each 1% of volume changes a by 0.33% and c by 0.34%.", "The integral of the spin density's size, which is 0.92 μB per atom, changes by −1.45% when squeezed and by +1.41% when stretched, so d ln m/d ln V is 0.71."]}, "run_times": {"this_property": ["r²SCAN relaxation in a fixed cell, 5 runs (8 atoms, 810 k-points, spin-polarised, 1 step): 6 to 15 s each on 16 vCPUs, summing to 50 s."]}}